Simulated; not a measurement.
{"what": "The passage of one Hf atom through monolayer GaS with no defect.", "series": ["Metals through monolayer GaS with no defect (the metal changes)", "Hf through openings in monolayer GaS (the opening changes)", "Hf through sheets with no defect (the sheet changes)"], "method": "Plane-wave PAW DFT in our DFT code, with a smooth cutoff about 360 eV, Gaussian smearing of 0.01 eV, a dipole correction and a search for lower electronic states at each minimum and top. Structures, and every value that names no other method, are from r²SCAN+rVV10 on Γ alone, at its own lattice constant. The values of HSE06+rVV10, rev-vdW-DF2, RPBE are single points at those structures, and not their own minima or saddles. HSE06's rVV10 has our DFT code's own fitted damping. RPBE has no dispersion. Each value under energies includes the change that r²SCAN+rVV10 gave on a Γ-centred 3×3 k-mesh. The periodic cell is neutral, with one guest, and the sheet free-standing, with no substrate, metal film or field. Energies are static, with no zero-point or thermal terms, and with collinear spin and no spin–orbit coupling.", "search": "The learned potential PET-MAD-S 1.6 proposed the structures: it dropped the atom on up to ten spots of each face (or of one, where they're alike) and put it at 16 random places in the sheet, all within 2.7 Å of the cell's middle, and relaxed 5 ways through, of which 1 had its minima relaxed in DFT. The minima and tops given here were then relaxed in r²SCAN+rVV10, with every atom free and the cell fixed, the tops by a climbing elastic band. The atom was also dropped on any of the usual sites that those lacked in r²SCAN+rVV10 itself. The path is the lowest over all those hops, which may be joined through copies by symmetry. Hops that looked far lower than the highest weren't climbed. No path was tried on which the atom stays behind in place of one of the sheet's, so a lower route may exist. The landings and the path were chosen on the coarser k-mesh. In choosing the deepest minimum, two more within 0.15 eV of the lowest were also compared on the finer one.", "lab_check": "The barriers are unchecked, as we found no measured one for a metal's passage through a known opening. Against related measurements, mostly on supported sheets or bulk crystals, r²SCAN+rVV10 missed two of our marks. Taking a top under the free atom's energy plus 0.3 eV as passable, it gave 4 of 5 reported outcomes (3 of them inferred with DFT's help), but not the only one that was blocked, Au at bilayer silica. For K on graphene it gave a binding 46% (0.46 eV) stronger, and a height just over 7% lower, than those on graphite, against marks of 25% and 7%. It met our marks on 6 bond lengths in graphene's holes (1.2% off on average; 4 are EXAFS fits of N-doped carbon powders) and on adatoms' sites and magnetism (5 of 6 right, but not Co's site).", "known_errors": "The search can miss a lower path or minimum. A second one, with other random starts and twice the effort, moved 5 of 58 random cases' barriers by over 0.1 eV: one down by 0.4 eV (53%), and four up by 8 to 14%. Another learned potential led DFT to a barrier over 0.1 eV lower in 2 of 27 (by 4 to 5%), and to such a deeper minimum in 1 of 28 (by 7% of its binding). Cells about twice as large moved 10 barriers by 0.05 eV on average (1.5% of their mean, but 45% of the smallest), and their binding energies by up to 7%, though the cases that depend most on the k-mesh weren't among them. In 4 cases VASP, on the same structures, differed by up to 0.02 eV in the barrier (at most 8%) and up to 0.13 eV in the binding energy (29% of that one).", "definitions": "A minimum counts if the guest has pulled none of the sheet's atoms from its place, or else only where no other was found. A landing is the lowest such one that an atom dropped from that side relaxed into, which can lie within the sheet, or at which the proposed paths stopped at over 2.8 Å from the middle on that side, if the way from there has the same top. A barrier is the path's top over that landing, so it leaves out the energy to get away again afterwards. The binding energy is the free atom's and the empty sheet's, less that of the deepest minimum that counts, which needn't lie on the path. A height is over the sheet's middle plane, as that lies about the atom. The solid metal is hcp Hf. An atom is out of its place if it has lost over half of its bonds or, except at a landing, if the guest has taken its site. Such exchanges weren't searched for, and can lie much deeper.", "empty_sheet": {"cell": "Ga32S32", "unstrained_lattice_constant_A": 3.577, "faces_are_alike": true, "widest_straight_channel_radius_to_the_nuclei_A": 2.06, "cell_moment_muB": {"r²SCAN+rVV10": 0.0, "HSE06+rVV10": 0.0, "rev-vdW-DF2": 0.0, "RPBE": 0.0}, "highest_filled_and_lowest_empty_level_from_the_upper_vacuum_eV": {"r²SCAN+rVV10": [-6.58, -3.68], "HSE06+rVV10": [-6.94, -3.62]}}, "free_atom_moment_muB": {"r²SCAN+rVV10": 2.0, "HSE06+rVV10": 2.0, "rev-vdW-DF2": 2.0, "RPBE": 2.0}, "outcome": "A trap lies on the path, out of which the atom has to climb about 4.2 eV in r²SCAN+rVV10, more than the barrier from above. The highest hop stays outside the sheet, on one face, so the crossing itself is easier than the barrier.", "energies": {"barrier_from_above_eV": {"r²SCAN+rVV10": 0.05, "HSE06+rVV10": 0.04, "rev-vdW-DF2": 0.07, "RPBE": 0.11}, "binding_energy_eV": {"r²SCAN+rVV10": 2.81, "HSE06+rVV10": 2.86, "rev-vdW-DF2": 3.03, "RPBE": 2.23}, "top_over_the_free_atom_eV": {"r²SCAN+rVV10": -1.09, "HSE06+rVV10": -0.89, "rev-vdW-DF2": -1.12, "RPBE": -0.5}, "top_over_the_deepest_minimum_eV": {"r²SCAN+rVV10": 1.72, "HSE06+rVV10": 1.97, "rev-vdW-DF2": 1.91, "RPBE": 1.72}, "deepest_minimum_over_the_solid_metal_eV": {"r²SCAN+rVV10": 3.88}, "top_over_the_solid_metal_eV": {"r²SCAN+rVV10": 5.6}}, "agreement": {"barrier_from_above": "The 4 functionals span 0.07 eV, and agree on the sign.", "binding_energy": "The 4 functionals span 0.80 eV (28% of r²SCAN+rVV10's value), and agree on the sign.", "top_over_the_free_atom": "The 4 functionals span 0.62 eV (57% of r²SCAN+rVV10's value), and agree on the sign."}, "landing_from_above": {"height_A": 4.19, "nearest_neighbours_A": {"S": [2.66, 2.66, 2.66]}, "guest_hirshfeld_moment_muB": 2.54, "guest_bader_charge_e": 0.82, "largest_move_of_a_sheet_atom_A": 0.14, "cell_moment_muB": {"r²SCAN+rVV10": 4.0, "HSE06+rVV10": 4.0, "rev-vdW-DF2": 4.0, "RPBE": 4.0}, "highest_filled_and_lowest_empty_level_from_the_upper_vacuum_eV": {"r²SCAN+rVV10": [-4.03, -3.54], "HSE06+rVV10": [-4.16, -3.51]}}, "deepest_minimum": {"height_A": 0.5, "nearest_neighbours_A": {"Ga": [2.55, 2.55, 2.62, 2.67, 2.67, 2.85], "S": [2.77, 2.78, 2.78, 2.82]}, "guest_hirshfeld_moment_muB": 0.0, "guest_bader_charge_e": 1.42, "largest_move_of_a_sheet_atom_A": 0.69, "cell_moment_muB": {"r²SCAN+rVV10": 0.0, "HSE06+rVV10": 0.0, "rev-vdW-DF2": 0.0, "RPBE": 0.0}, "highest_filled_and_lowest_empty_level_from_the_upper_vacuum_eV": {"r²SCAN+rVV10": [-5.36, -4.19], "HSE06+rVV10": [-5.57, -4.05]}}, "top_of_the_path": {"height_A": 4.17, "nearest_neighbours_A": {"S": [2.56, 2.56]}, "guest_hirshfeld_moment_muB": 2.56, "guest_bader_charge_e": 0.81, "largest_move_of_a_sheet_atom_A": 0.13, "cell_moment_muB": {"r²SCAN+rVV10": 4.0, "HSE06+rVV10": 4.0, "rev-vdW-DF2": 2.0, "RPBE": 4.0}, "highest_filled_and_lowest_empty_level_from_the_upper_vacuum_eV": {"r²SCAN+rVV10": [-3.8, -3.49], "HSE06+rVV10": [-3.85, -3.42]}, "energy_of_bending_the_sheet_alone_eV": 0.2}, "lower_minimum_with_an_atom_of_the_sheet_out_of_its_place": {"under_the_deepest_that_counts_eV": 2.44, "height_A": 2.5, "from_the_axis_A": 1.74, "nearest_neighbours_A": {"S": [2.34, 2.48, 2.5], "Ga": [2.6, 2.88]}, "sheet_bonds_opened": ["Ga–S from 2.33 to 4.04 Å", "Ga–S from 2.33 to 3.80 Å", "Ga–S from 2.33 to 3.92 Å", "Ga–S from 2.33 to 4.61 Å", "Ga–Ga from 2.44 to 4.18 Å"], "sheet_bonds_made": ["Ga–Ga from 3.58 to 2.56 Å", "Ga–Ga from 3.58 to 2.46 Å", "Ga–Ga from 4.33 to 2.38 Å"]}, "path": {"about": "From above to below, in r²SCAN+rVV10, without the finer mesh. Energies count from the landing from above, and the images' include the smearing's entropy.", "steps": [{"minimum_eV": 0.0, "height_A": 4.19, "nearest_neighbours_A": {"S": [2.66, 2.66, 2.66]}}, {"hop": "climbed", "top_eV": 0.05, "images_height_A": [4.19, 4.17, 3.28, 3.07, 2.77, 2.93], "images_eV": [0.0, 0.05, -1.55, -3.4, -3.58, -3.05], "images_cell_moment_muB": [4.0, 4.0, 2.0, 0.0, 0.0, 0.0], "its_dips_relaxed": [{"minimum_eV": -4.18, "height_A": 2.5, "nearest_neighbours_A": {"S": [2.34, 2.48, 2.5], "Ga": [2.6, 2.88]}}]}, {"minimum_eV": -3.05, "height_A": 2.93, "nearest_neighbours_A": {"S": [2.27, 2.6, 2.6], "Ga": [2.64, 2.64, 3.08]}}, {"hop": "climbed", "top_eV": -1.54, "images_height_A": [2.93, 2.82, 2.2, 1.91, 1.79], "images_eV": [-3.05, -2.65, -1.54, -1.69, -1.74], "images_cell_moment_muB": [0, 0, 0, 0, 0]}, {"minimum_eV": -1.74, "height_A": 1.79, "nearest_neighbours_A": {"S": [2.34, 2.54, 2.6], "Ga": [2.49, 2.6, 2.88, 3.12]}}, {"hop": "climbed", "top_eV": -1.59, "images_height_A": [1.79, 1.86, 1.85, 1.84, 1.62, 1.94, 1.86, 2.5], "images_eV": [-1.74, -1.59, -2.07, -2.34, -2.9, -2.73, -3.21, -4.18], "images_cell_moment_muB": [0, 0, 0, 0, 0, 0, 0, 0], "its_dips_relaxed": [{"minimum_eV": -2.91, "height_A": 1.62, "nearest_neighbours_A": {"S": [2.41, 2.43, 2.43], "Ga": [2.66, 2.66]}}]}, {"minimum_eV": -4.18, "height_A": 2.5, "nearest_neighbours_A": {"S": [2.34, 2.48, 2.5], "Ga": [2.6, 2.89]}}, {"hop": "climbed", "top_eV": -1.37, "images_height_A": [2.5, 1.88, 1.65, 1.4, 1.0, 0.88, 0.49, 0.7, 0.52], "images_eV": [-4.18, -2.96, -2.81, -1.76, -1.37, -1.43, -1.62, -1.45, -1.61], "images_cell_moment_muB": [0, 0, 0, 0, 0, 0, 0, 0, 0], "its_dips_relaxed": [{"minimum_eV": -1.63, "height_A": 0.5, "nearest_neighbours_A": {"Ga": [2.55, 2.55, 2.62, 2.67, 2.67, 2.85], "S": [2.77, 2.78, 2.78, 2.82]}}]}, {"minimum_eV": -1.61, "height_A": 0.52, "nearest_neighbours_A": {"Ga": [2.51, 2.61, 2.67, 2.68, 2.75, 2.84], "S": [2.72, 2.74, 2.75, 2.9]}}, {"hop": "climbed", "top_eV": -1.18, "images_height_A": [0.52, 0.3, -0.4, -0.88, -0.55, -1.0, -1.49, -1.92, -2.5], "images_eV": [-1.61, -1.18, -1.55, -1.51, -1.56, -1.37, -2.61, -2.91, -4.18], "images_cell_moment_muB": [0, 0, 0, 0, 0, 0, 0, 0, 0], "its_dips_relaxed": [{"minimum_eV": -1.6, "height_A": -0.31, "nearest_neighbours_A": {"Ga": [2.51, 2.62, 2.65, 2.76, 2.89, 2.9], "S": [2.59, 2.63, 2.72]}}, {"minimum_eV": -1.61, "height_A": -0.52, "nearest_neighbours_A": {"Ga": [2.51, 2.61, 2.67, 2.67, 2.76, 2.83], "S": [2.72, 2.75, 2.75, 2.9]}}]}, {"minimum_eV": -4.18, "height_A": -2.5, "nearest_neighbours_A": {"S": [2.34, 2.48, 2.5], "Ga": [2.6, 2.89]}}, {"hop": "a copy of another by symmetry", "top_eV": -1.59, "images_height_A": [-2.5, -1.86, -1.94, -1.62, -1.84, -1.85, -1.86, -1.79], "images_eV": [-4.18, -3.21, -2.73, -2.9, -2.34, -2.07, -1.59, -1.74], "images_cell_moment_muB": [0, 0, 0, 0, 0, 0, 0, 0], "its_dips_relaxed": [{"minimum_eV": -2.91, "height_A": -1.62, "nearest_neighbours_A": {"S": [2.41, 2.43, 2.43], "Ga": [2.66, 2.66]}}]}, {"minimum_eV": -1.74, "height_A": -1.79, "nearest_neighbours_A": {"S": [2.34, 2.54, 2.6], "Ga": [2.49, 2.6, 2.88, 3.12]}}, {"hop": "a copy of another by symmetry", "top_eV": -1.54, "images_height_A": [-1.79, -1.91, -2.2, -2.82, -2.93], "images_eV": [-1.74, -1.69, -1.54, -2.65, -3.05], "images_cell_moment_muB": [0, 0, 0, 0, 0]}, {"minimum_eV": -3.05, "height_A": -2.93, "nearest_neighbours_A": {"S": [2.27, 2.6, 2.6], "Ga": [2.64, 2.64, 3.08]}}, {"hop": "a copy of another by symmetry", "top_eV": 0.05, "images_height_A": [-2.93, -2.77, -3.07, -3.28, -4.17, -4.19], "images_eV": [-3.05, -3.58, -3.4, -1.55, 0.05, 0.0], "images_cell_moment_muB": [0.0, 0.0, 0.0, 2.0, 4.0, 4.0], "its_dips_relaxed": [{"minimum_eV": -4.18, "height_A": -2.5, "nearest_neighbours_A": {"S": [2.34, 2.48, 2.5], "Ga": [2.6, 2.88]}}]}, {"minimum_eV": 0.0, "height_A": -4.19, "nearest_neighbours_A": {"S": [2.66, 2.66, 2.66]}}]}, "structures": {"about": "Cartesian positions in Å, from r²SCAN+rVV10, of the guest and of 24 of the sheet's atoms about its way.", "cell": [[14.308, 0.0, 0.0], [-7.154, 12.391, 0.0], [0.0, 0.0, 19.0]], "empty": ["Ga 0.00 2.07 1.22", "Ga 0.00 2.07 -1.22", "S 1.79 1.03 2.29", "S 1.79 1.03 -2.29", "S 0.00 4.13 2.29", "S 0.00 4.13 -2.29", "Ga 1.79 -1.03 1.22", "Ga 1.79 -1.03 -1.22", "S 3.58 -2.07 2.29", "S 3.58 -2.07 -2.29", "Ga 3.58 2.07 1.22", "Ga 3.58 2.07 -1.22", "S -3.58 -2.07 2.29", "S -3.58 -2.07 -2.29", "Ga -3.58 2.07 1.22", "Ga -3.58 2.07 -1.22", "S -1.79 1.03 2.29", "S -1.79 1.03 -2.29", "Ga 0.00 -4.13 1.22", "Ga 0.00 -4.13 -1.22", "Ga -1.79 -1.03 1.22", "Ga -1.79 -1.03 -1.22", "S 0.00 -2.07 2.29", "S 0.00 -2.06 -2.29"], "landing_from_above": ["Hf 0.00 0.00 4.14", "Ga 0.00 2.10 1.12", "Ga 0.00 2.09 -1.32", "S 1.67 0.96 2.30", "S 1.81 1.05 -2.34", "S 0.00 4.11 2.29", "S 0.00 4.17 -2.34", "Ga 1.82 -1.05 1.12", "Ga 1.81 -1.04 -1.32", "S 3.56 -2.06 2.29", "S 3.61 -2.09 -2.34", "Ga 3.57 2.06 1.27", "Ga 3.57 2.06 -1.19", "S -3.56 -2.06 2.29", "S -3.61 -2.09 -2.34", "Ga -3.57 2.06 1.27", "Ga -3.57 2.06 -1.19", "S -1.67 0.96 2.30", "S -1.81 1.05 -2.34", "Ga 0.00 -4.12 1.27", "Ga 0.00 -4.12 -1.19", "Ga -1.82 -1.05 1.12", "Ga -1.81 -1.04 -1.32", "S 0.00 -1.93 2.30", "S 0.00 -2.09 -2.34"], "deepest_minimum": ["Hf 0.26 0.15 0.42", "Ga 0.16 2.51 1.37", "Ga -0.44 1.95 -1.42", "S 1.85 1.08 2.56", "S 1.71 0.98 -1.79", "S 0.00 4.39 2.54", "S -0.04 4.10 -2.26", "Ga 2.26 -1.11 1.38", "Ga 1.47 -1.37 -1.42", "S 3.81 -2.20 2.54", "S 3.53 -2.09 -2.26", "Ga 3.62 2.09 1.46", "Ga 3.58 2.07 -0.97", "S -3.59 -2.08 2.26", "S -3.53 -2.04 -2.22", "Ga -3.47 2.02 1.05", "Ga -3.59 1.98 -1.43", "S -1.67 1.05 2.20", "S -2.06 1.09 -2.92", "Ga 0.02 -4.01 1.05", "Ga -0.08 -4.10 -1.43", "Ga -1.94 -1.12 1.11", "Ga -1.46 -0.84 -1.62", "S 0.08 -1.98 2.20", "S -0.09 -2.33 -2.92"], "top_of_the_path": ["Hf 0.67 -0.38 4.11", "Ga -0.03 2.10 1.15", "Ga -0.04 2.08 -1.28", "S 1.72 0.98 2.23", "S 1.79 1.06 -2.31", "S -0.01 4.12 2.29", "S 0.00 4.16 -2.32", "Ga 1.85 -1.07 1.11", "Ga 1.80 -1.04 -1.32", "S 3.55 -2.05 2.31", "S 3.61 -2.08 -2.34", "Ga 3.62 2.07 1.24", "Ga 3.57 2.07 -1.20", "S -3.57 -2.06 2.29", "S -3.60 -2.08 -2.32", "Ga -3.55 2.05 1.25", "Ga -3.59 2.07 -1.20", "S -1.70 0.98 2.34", "S -1.82 1.05 -2.35", "Ga 0.01 -4.17 1.24", "Ga -0.01 -4.13 -1.20", "Ga -1.84 -1.02 1.15", "Ga -1.82 -1.01 -1.28", "S 0.01 -1.98 2.23", "S -0.02 -2.08 -2.31"]}, "run_times": ["relaxation with r²SCAN+rVV10 in our DFT code (4 atoms): 8 s on 8 vCPUs (AMD EPYC).", "starting structures, relaxed by the learned potential PET-MAD-S 1.6 (64 atoms): 28 s on 4 vCPUs (AMD EPYC).", "r²SCAN+rVV10 relaxations in our DFT code, with searches for lower electronic states, 18 runs (64 to 65 atoms): 24 to 1,052 s each on 16 vCPUs (AMD EPYC, Intel Xeon, Intel Xeon 6975P-C).", "a search for resting places and paths, by the learned potential PET-MAD-S 1.6 (65 atoms): 1,291 s on 8 vCPUs (AMD EPYC).", "r²SCAN+rVV10 climbing elastic band in our DFT code, with a search for lower electronic states at its top, 5 runs (65 atoms): 356 to 862 s each on 16 vCPUs (AMD EPYC, Intel Xeon).", "single points in our DFT code, with searches for lower electronic states, by r²SCAN+rVV10, rev-vdW-DF2, RPBE, 7 runs (1 to 65 atoms): 107 to 1,120 s each on 16 vCPUs (AMD EPYC, Intel Xeon, Intel Xeon 6975P-C).", "HSE06+rVV10 single point in our DFT code, started from r²SCAN+rVV10's, with searches for lower electronic states, 4 runs (1 to 65 atoms): 18 to 40 s each on one H100.", "single points in our DFT code, with searches for lower electronic states, by r²SCAN+rVV10 (64 atoms): 19 s on 16 vCPUs (AMD EPYC).", "HSE06+rVV10 single point in our DFT code, started from r²SCAN+rVV10's, with searches for lower electronic states (64 atoms): 24 s on one H200.", "r²SCAN+rVV10 relaxation of the solid metal in our DFT code (2 atoms): 23 s on 8 vCPUs (AMD EPYC)."]}